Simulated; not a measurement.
{"formula": "AgZnVO4", "space_group": "I-4", "property": "dielectric response", "method": {"name": "r²SCAN perturbation theory, at 0 K", "program": "dft", "known_error": "In our tests against measurements, in r²SCAN, electronic permittivities under 5, in transition metals' compounds, were typically 10% off (4 crystals), and static ones under 20 were 4% off (85, mostly measured at room temperature)."}, "notes": ["The indices and the reflectance, at normal incidence, hold well below the gap and above the vibrations, and the polarisability is by Clausius and Mossotti's relation. A single permittivity is a mean over directions, and the single index and the reflectance follow from the mean electronic permittivity. The principal indices are listed lowest first, and the birefringence is their spread.", "Tensors have x along a and y in the plane of a and b, and a Born tensor is that of the atom at its site's listed position, with a row for each direction of the field.", "The listed frequencies are harmonic, at Γ and transverse, with each degenerate set given once. Stability away from Γ wasn't calculated.", "The static permittivity is for a cell that keeps its shape, so it leaves out any part from a piezoelectric strain.", "The remaining notes are on the crystal's structure and ground state.", "r²SCAN puts Cu's and Ag's filled d levels too high, so such a compound's gap is typically 0.8 to 1.5 eV too narrow, and can close."], "values": {"static_permittivity": 8.02, "electronic_permittivity": 3.9, "ionic_permittivity": 4.12, "refractive_index": 1.97, "principal_refractive_indices": [1.943, 1.943, 2.038], "birefringence": 0.095, "reflectance_below_the_gap": 0.107, "electronic_polarisability_Å3_per_formula_unit": 12.5, "static_permittivity_tensor": [[7.2, 0, 0], [0, 7.2, 0], [0, 0, 9.67]], "electronic_permittivity_tensor": [[3.77, 0, 0], [0, 3.77, 0], [0, 0, 4.15]], "born_charges_e": [{"site": "Ag", "mean": 1.18, "tensor": [[1.19, 0.13, 0], [-0.13, 1.19, 0], [0, 0, 1.16]]}, {"site": "Zn", "mean": 2.38, "tensor": [[2.32, -0.5, 0], [0.5, 2.32, 0], [0, 0, 2.49]]}, {"site": "V", "mean": 3.9, "tensor": [[3.59, 0.19, 0], [-0.19, 3.59, 0], [0, 0, 4.54]]}, {"site": "O", "mean": -1.87, "tensor": [[-1.39, 0.46, -0.74], [0.37, -2.16, 1.1], [-0.79, 1.24, -2.05]]}], "infrared_active_frequencies_cm-1": [64, 86, 151, 205, 260, 328, 447, 450, 772, 788], "permittivity_that_each_adds": [0.38, 0.79, 0.22, 0.96, 0.49, 0.05, 0.21, 0.0, 0.46, 0.57], "other_optical_frequencies_cm-1": [304, 385, 851], "highest_polar_longitudinal_frequency_cm-1": 897}, "structure": {"cell": {"a": 5.113, "c": 8.162}, "sites": [["Ag", "2a", 0, 0, 0], ["Zn", "2b", 0, 0, 0.5], ["V", "2c", 0, 0.5, 0.25], ["O", "8g", 0.1582, 0.2746, 0.3704]], "relaxed_in": "r²SCAN", "starting_structure": "a calculated one from the Alexandria database"}, "ground_state": {"method": "r²SCAN", "program": "dft", "energy_above_hull_meV_per_atom": 19, "magnetic_order": "none"}, "notes_on_the_results": {"notes": ["Of the 4.12 that the ions add to the mean permittivity, 0.96 comes from the vibration at 205 cm⁻¹ (kinetic energy 49% Zn, 36% O and 14% V), 0.79 from that at 86 cm⁻¹ (46% Ag, 35% O and 13% V) and 0.57 from that at 788 cm⁻¹ (68% O and 32% V). The lowest vibration that adds 0.1 or more is at 64 cm⁻¹ (61% Ag and 21% Zn), and adds 0.38. The polar vibrations' mean frequency, weighted by what each adds and taken over inverse squares, is 131 cm⁻¹.", "The lowest optical vibration's kinetic energy is 61% Ag and 21% Zn, and the highest one's 100% O."]}, "run_times": {"this_property": ["r²SCAN DFPT Γ-point phonons, permittivity and Born charges with their ground state (7 atoms, 128 k-points, further k-points of its own for the field's response): 17 s on 16 vCPUs (AMD EPYC)."]}}